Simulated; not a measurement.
{"formula": "La3FeO7", "space_group": "Cmcm", "property": "phonon spectrum", "method": {"name": "harmonic phonons by finite displacements in r²SCAN+U", "program": "The DFT code for the forces and phonopy 4.13 for the interpolation, with our own scripts for the force constants and sums", "known_error": "In our tests on crystals that r²SCAN makes magnetic metals, the highest optical frequency at Γ, without any longitudinal shift, was typically 4% from the measured one and at worst 19% (12 crystals), but it gave a stable ferromagnet (hcp Co) a large imaginary mode in two programs."}, "notes": ["The force constants are from frozen waves at 6 distinct wavevectors, on a superlattice that is at least 13 Å across. The softest waves were calculated again with more k-points.", "The electrons are smeared by 0.15 eV, which weakens any anomaly that comes from the Fermi surface.", "The sums over the modes are given whether or not the crystal survives to each temperature, and leave out anharmonicity, thermal expansion, the electrons' part and the spins' part.", "The k-points can move a metal's low modes far: in our tests a denser mesh raised one by half in one metal, and made a large imaginary one real in another.", "An instability that the Fermi surface causes between the calculated wavevectors could be missed, as could a weak one to a uniform strain.", "The Debye temperature is that of a Debye spectrum with the same mean frequency, and can lie far from the usual one, which rests on the sound waves.", "The dispersion's lines are in the reciprocal axes of the conventional cell, and run from Γ up to the wave that doubles the primitive cell. A point with * is interpolated, which is least sure for the lowest branches, and can make a real mode imaginary.", "Wavevectors q are in the reciprocal axes of the conventional cell.", "The remaining notes are on the crystal's structure and ground state.", "r²SCAN+U can choose the wrong magnetic order, or give one to a crystal that really has none."], "caution": "Some of these results are doubtful; see the notes after them.", "values": {"has_imaginary_modes": false, "highest_frequency_cm-1": 569, "optical_frequencies_at_gamma_cm-1": [45, 54, 77, 80, 85, 102, 104, 105, 109, 122, 133, 142, 142, 146, 162, 163, 165, 165, 174, 190, 195, 204, 231, 254, 259, 260, 279, 294, 303, 304, 306, 314, 324, 325, 333, 347, 356, 357, 358, 359, 369, 370, 377, 395, 397, 402, 412, 416, 422, 430, 431, 437, 439, 440, 461, 467, 471, 493, 522, 525, 528, 535, 537], "frequencies_at_zone_boundary_cm-1": {"q = (1/2, 1/2, 0)": [35, 37, 55, 62, 64, 68, 77, 92, 99, 109, 109, 114, 130, 133, 134, 136, 140, 152, 159, 163, 165, 188, 203, 213, 214, 216, 248, 259, 265, 272, 289, 298, 306, 307, 314, 330, 331, 332, 352, 358, 360, 368, 370, 370, 377, 379, 392, 396, 398, 400, 407, 411, 415, 424, 435, 454, 456, 467, 473, 505, 505, 508, 512, 527, 542, 569], "q = (1, 0, 0)": [36, 46, 62, 63, 70, 73, 87, 88, 94, 97, 104, 108, 112, 129, 131, 142, 144, 146, 159, 165, 170, 188, 193, 204, 213, 237, 253, 255, 261, 280, 280, 304, 307, 309, 310, 315, 334, 341, 350, 354, 361, 363, 363, 370, 375, 380, 384, 387, 387, 389, 400, 417, 438, 448, 451, 456, 456, 460, 482, 496, 496, 513, 522, 528, 562, 566], "q = (1/2, 1/2, 1/2)": [37, 37, 60, 60, 86, 86, 89, 89, 97, 97, 114, 114, 120, 120, 136, 136, 149, 149, 173, 173, 185, 185, 201, 201, 206, 206, 246, 246, 280, 280, 292, 292, 310, 310, 316, 316, 332, 332, 340, 340, 357, 357, 371, 371, 376, 376, 397, 397, 400, 400, 407, 407, 431, 431, 437, 437, 453, 453, 471, 471, 510, 510, 530, 530, 552, 552], "q = (0, 0, 1/2)": [40, 40, 63, 63, 64, 64, 90, 90, 99, 99, 109, 109, 120, 120, 143, 143, 158, 158, 162, 162, 169, 169, 209, 209, 216, 216, 248, 248, 274, 274, 283, 283, 310, 310, 321, 321, 325, 325, 350, 350, 356, 356, 365, 365, 374, 374, 385, 385, 403, 403, 413, 413, 425, 425, 428, 428, 460, 460, 467, 467, 504, 504, 528, 528, 534, 534], "q = (1, 0, 1/2)": [51, 51, 59, 59, 81, 81, 91, 91, 107, 107, 109, 109, 116, 116, 133, 133, 134, 134, 166, 166, 196, 196, 197, 197, 212, 212, 243, 243, 281, 281, 282, 282, 316, 316, 322, 322, 322, 322, 358, 358, 358, 358, 368, 368, 375, 375, 382, 382, 389, 389, 408, 408, 430, 430, 447, 447, 457, 457, 469, 469, 518, 518, 544, 544, 547, 547]}, "dispersion_cm-1": {"(ζ, 0, 0)": {"ζ = 0": [0, 0, 0, 45, 54, 77, 80, 85, 102, 104, 105, 109, 122, 133, 142, 142, 146, 162, 163, 165, 165, 174, 190, 195, 205, 231, 254, 259, 260, 279, 294, 303, 304, 306, 314, 324, 325, 333, 347, 356, 357, 358, 359, 369, 371, 377, 395, 397, 402, 412, 416, 422, 430, 431, 437, 439, 440, 461, 467, 471, 493, 522, 525, 528, 535, 537], "ζ = 1/2*": [39, 39, 44, 57, 57, 82, 84, 85, 90, 107, 109, 112, 115, 123, 132, 132, 144, 158, 161, 166, 172, 186, 188, 209, 217, 224, 255, 256, 256, 281, 290, 303, 307, 312, 313, 316, 325, 342, 343, 354, 355, 361, 364, 369, 374, 380, 381, 391, 394, 404, 410, 418, 430, 434, 449, 449, 459, 463, 475, 476, 485, 523, 523, 526, 553, 553], "ζ = 1": [36, 46, 62, 63, 70, 73, 87, 88, 94, 97, 104, 108, 112, 129, 131, 142, 144, 146, 159, 165, 170, 188, 193, 204, 213, 237, 253, 255, 261, 280, 280, 304, 307, 309, 310, 315, 334, 341, 350, 354, 361, 363, 363, 370, 375, 380, 384, 387, 387, 389, 400, 417, 438, 448, 451, 456, 456, 460, 482, 496, 496, 513, 522, 528, 562, 566]}, "(0, ζ, 0)": {"ζ = 0": [0, 0, 0, 45, 54, 77, 80, 85, 102, 104, 105, 109, 122, 133, 142, 142, 146, 162, 163, 165, 165, 174, 190, 195, 205, 231, 254, 259, 260, 279, 294, 303, 304, 306, 314, 324, 325, 333, 347, 356, 357, 358, 359, 369, 371, 377, 395, 397, 402, 412, 416, 422, 430, 431, 437, 439, 440, 461, 467, 471, 493, 522, 525, 528, 535, 537], "ζ = 1/2*": [36, 50, 51, 55, 58, 59, 89, 90, 99, 99, 108, 117, 127, 132, 136, 144, 151, 156, 159, 166, 166, 180, 188, 212, 216, 220, 247, 260, 265, 276, 290, 297, 302, 308, 313, 331, 336, 339, 352, 355, 361, 369, 371, 372, 374, 375, 391, 396, 398, 403, 404, 404, 413, 423, 433, 455, 461, 472, 479, 492, 508, 510, 513, 527, 552, 560], "ζ = 1": [36, 46, 62, 63, 70, 73, 87, 88, 94, 97, 104, 108, 112, 129, 131, 142, 144, 146, 159, 165, 170, 188, 193, 204, 213, 237, 253, 255, 261, 280, 280, 304, 307, 309, 310, 315, 334, 341, 350, 354, 361, 363, 363, 370, 375, 380, 384, 387, 387, 389, 400, 417, 438, 448, 451, 456, 456, 460, 482, 496, 496, 513, 522, 528, 562, 566]}, "(0, 0, ζ)": {"ζ = 0": [0, 0, 0, 45, 54, 77, 80, 85, 102, 104, 105, 109, 122, 133, 142, 142, 146, 162, 163, 165, 165, 174, 190, 195, 205, 231, 254, 259, 260, 279, 294, 303, 304, 306, 314, 324, 325, 333, 347, 356, 357, 358, 359, 369, 371, 377, 395, 397, 402, 412, 416, 422, 430, 431, 437, 439, 440, 461, 467, 471, 493, 522, 525, 528, 535, 537], "ζ = 1/4*": [27, 33, 42, 53, 57, 74, 82, 82, 96, 109, 111, 114, 119, 130, 137, 138, 147, 160, 165, 168, 169, 180, 184, 200, 227, 227, 247, 256, 263, 273, 292, 294, 305, 306, 314, 319, 326, 338, 342, 347, 355, 362, 364, 369, 373, 377, 388, 399, 402, 406, 408, 423, 425, 427, 429, 432, 460, 460, 463, 468, 492, 517, 525, 530, 533, 536], "ζ = 1/2": [40, 40, 63, 63, 64, 64, 90, 90, 99, 99, 109, 109, 120, 120, 143, 143, 158, 158, 162, 162, 169, 169, 209, 209, 216, 216, 248, 248, 274, 274, 283, 283, 310, 310, 321, 321, 325, 325, 350, 350, 356, 356, 365, 365, 374, 374, 385, 385, 403, 403, 413, 413, 425, 425, 428, 428, 460, 460, 467, 467, 504, 504, 528, 528, 534, 534]}}, "density_of_states": {"bin_width_cm-1": 40, "percent_of_modes": [1, 7, 10, 9, 7, 5, 5, 8, 9, 12, 9, 7, 4, 6, 0]}, "mean_frequency_cm-1": 286, "mean_frequency_by_element_cm-1": {"La": 127, "Fe": 285, "O": 355}, "debye_temperature_of_the_mean_frequency_K": 550, "widest_gap_cm-1": 0, "zero_point_energy_meV_per_atom": 53.3, "vibrational_free_energy_meV_per_atom": {"50 K": 53, "100 K": 50, "200 K": 38, "298 K": 18, "600 K": -84, "1000 K": -276}, "vibrational_entropy_J_per_K_mol_atoms": {"50 K": 2.4, "100 K": 7.0, "200 K": 16.3, "298 K": 23.9, "600 K": 39.7, "1000 K": 52.1}, "isochoric_heat_capacity_J_per_K_mol_atoms": {"50 K": 4.2, "100 K": 9.6, "200 K": 17.3, "298 K": 20.8, "600 K": 23.8, "1000 K": 24.5}, "isochoric_specific_heat_at_298_K_J_per_g_K": 0.391, "mean_on_site_force_constant_N_per_m": {"La": 177, "Fe": 323, "O": 132}, "rms_displacement_along_one_axis_at_298_K_Å": {"La": 0.091, "Fe": 0.07, "O": 0.099}, "rms_displacement_along_one_axis_at_0_K_Å": {"La": 0.036, "Fe": 0.038, "O": 0.061}, "rms_displacement_by_axis_at_298_K_Å": {"La": {"a": 0.077, "b": 0.112, "c": 0.078}, "Fe": {"a": 0.067, "b": 0.073, "c": 0.069}, "O": {"a": 0.099, "b": 0.108, "c": 0.089}}}, "structure": {"cell": {"a": 11.216, "b": 7.284, "c": 7.57}, "sites": [["La", "4a", 0, 0, 0], ["La", "8g", 0.2144, 0.3305, 0.25], ["Fe", "4b", 0, 0.5, 0], ["O", "4c", 0, 0.4233, 0.25], ["O", "8g", 0.1303, 0.0363, 0.25], ["O", "16h", 0.1192, 0.3244, 0.5403]], "relaxed_in": "r²SCAN+U (U = 2.5 eV on Fe)", "starting_structure": "a guess, made by putting other elements into another crystal's structure, and relaxing or resizing it with learned potentials"}, "ground_state": {"method": "r²SCAN+U", "program": "dft", "energy_above_hull_meV_per_atom": 99, "magnetic_order": "ferromagnetic", "kind_of_order_is_decided_in_this_method": false}, "notes_on_the_results": {"notes": ["The zone's boundary is listed only where a wave doubles the cell. The softest mode there has 79% of its kinetic energy on La and 21% on O.", "The spectrum has no gap wider than 6 cm⁻¹.", "It's calculated as a metal, without LO–TO splitting, so if the real crystal has a gap, the top of each band of modes may be too low.", "The forces are those of its calculated ferromagnetic order at 0 K.", "The remaining notes are on the crystal's structure and ground state.", "The magnetic order is undecided, since the lowest states are too close to rank with confidence.", "The crystal comes out as a metal with its U, which suits insulators: a U favours moments, and an order of charges or orbitals that would open a gap can be missed."]}, "run_times": {"this_property": ["r²SCAN+U single point, 111 runs (spin-polarised): from 21 s (22 atoms, 128 k-points) to 5.7 min (44 atoms, 192 k-points) on 16 vCPUs (AMD EPYC), summing to 3.6 h.", "phonopy, phonon spectrum and thermal properties from given force constants (22 atoms): 2 s on 4 vCPUs (AMD EPYC).", "phonopy, phonon density of states from given force constants (22 atoms): 2 s on 4 vCPUs (AMD EPYC).", "phonopy, phonon dispersion from given force constants (22 atoms): 2 s on 4 vCPUs (AMD EPYC).", "Together these used 58 vCPU-hours."]}}